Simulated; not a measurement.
{"step": "Ru(Me-amd)(CO)2* → Ru(Me-amd)(CO)* + CO*", "abbreviations": {"Me-amd": "N,N'-dimethylacetamidinate, C4H9N2"}, "face": "Ru(0001)", "about": "Part of a network of reactions for the thermal atomic layer deposition of Ru on itself. The slab was cut from the crystal at rev-vdW-DF2's lattice (a = 2.711, c = 4.276 Å), and is 6.4 Å thick, with its lowest 50% of atoms held. In rev-vdW-DF2's tests of this slab with Cl, CO and an adatom, a finer k-mesh than the energies' moved an energy of adsorption by up to 0.01 eV (0.5%), a wider cell (where the site was the same) by 0.01 eV (0.6%), and more held layers by 0.07 eV (3.3%), where the percentages are of those energies' mean size.", "method": "Plane-wave PAW DFT in our DFT code. rev-vdW-DF2 made the structures and vibrations, from starts that learned potentials proposed, and r²SCAN+rVV10, optB88-vdW and RPBE are single points on those structures. optB88-vdW is close kin to rev-vdW-DF2, so their agreement shows little, and RPBE has no dispersion, so it binds large fragments too weakly. A star marks what is adsorbed. Each fragment is alone in its cell on a clean face, where a film that grows is crowded and rough. Energies are electronic, with no zero-point energy unless they say so. The slab is Ru100, with its lowest 50 atoms held, in a cell of 1.59 nm² by 25 Å, with a dipole correction. Its k-mesh is 2×2 shifted for structures and 3×3 shifted for energies, which are extrapolated from a Gaussian smearing of 0.2 eV. Each energy had a search for lower electronic states. rev-vdW-DF2's also tested for a magnet, and the other methods have spin only where it found one. Wavenumbers are with the slab held still, so by the reduced mass the stretch of a bond to one of its atoms is too low, by up to about half where that atom is much the lighter. Reactants and products are each at their lowest found, and apart, from runs that aren't among those timed here. Atoms count as bonded within 1.22 times the sum of their covalent radii plus 0.1 Å, and hollows of different stacking aren't told apart.", "search": "The learned potential PET-MAD began 18 scans and 40 guesses with the bonds half made, and refined the lowest, which it also tried at 24 other places. Another learned potential climbed from 32 copies of the lowest tops. DFT tried 3 of the lowest paths, and a lower one may exist. Moves between sites and conformers are taken to be faster than the step. One calculator jumped between all these structures, which is the likely cause of any warning on its trajectory's energy.", "known_errors": ["Against 15 barriers of small molecules on Ru, Rh, Ir and NiAl, derived from measurements (three are those of functionals that match molecular beams, one of them RPBE), the mean absolute error was 0.41 eV (46% of the mean size) in rev-vdW-DF2, 0.50 (55%) in r²SCAN+rVV10, 0.35 (39%) in optB88-vdW and 0.16 (18%) in RPBE. On average rev-vdW-DF2 put the 7 from the gas 0.56 eV (77%) too low, the 5 splittings on the surface 0.29 eV (31%) too low and the 3 recombinations 0.28 eV (22%) too high. In rev-vdW-DF2, 29 differences between them of over 0.2 eV (0.87 on average) were 58% off, and 86% had the right sign. So rev-vdW-DF2 missed our pass mark (0.2 eV and 25%, with differences under 50% off and 85% right in sign). RPBE met it. Trends between faces are barely tested. No measured case had a halogen, a precursor or a large ligand, or was on Mo or a silicide.", "In all 26 whole reactions that were checked against tabulated enthalpies (of metal halides, carbonyls and RuO₄), all four methods put the way from the gaseous precursor to the film too far uphill, by a mean 1.6 to 1.9 eV a molecule (47% to 57% of the mean size). Their spread doesn't show this error, and how it's shared among the steps is unknown.", "A random 162 steps were searched again on PET-MAD alone, about three times as hard and from another seed. In rev-vdW-DF2 its top was over 0.1 eV lower (about 14% of a typical barrier) in 24, and that much higher in 11. Only 10 of the lower ones were converged saddles that lead to the products, and those were at most 0.5 eV lower.", "As a test of the program alone, VASP made r²SCAN+rVV10 single points on the same structures for 1099 steps of smaller fragments without spin. Its barriers differed from our DFT code's by a mean 0.004 eV (0.6% of their mean size), and by at most 0.03."], "outcome": "The top is a saddle that was converged on DFT's forces, with a negative curvature along its mode. DFT relaxations from its two sides gave the structures before and after it. Those could stop at 0.05 eV/Å, so either may be a shelf and no true minimum.", "top_above_the_reactants_eV": {"rev-vdW-DF2": 0.51, "r²SCAN+rVV10": 0.49, "optB88-vdW": 0.45, "RPBE": 0.31, "range": "0.20 eV, 45% of their mean size (0.06 eV without RPBE)"}, "reaction_energy_eV": {"rev-vdW-DF2": 0.04, "r²SCAN+rVV10": 0.01, "optB88-vdW": -0.08, "RPBE": -0.53, "range": "0.57 eV, 345% of their mean size (0.12 eV without RPBE)", "signs": "differ"}, "rates": {"about": "By transition-state theory, at kT/h over the highest in free energy of the top and the two sides, with no tunnelling, diffusion or count of equivalent paths. Where two fragments meet, a constant is per site, and is to be multiplied by both coverages. The adsorbate's atoms vibrate harmonically on a rigid slab, with imaginary modes and those under 50 cm⁻¹ raised to that, which understates the entropy of what is loosely bound.", "°C": [200, 300, 400], "forward": {"rev-vdW-DF2_zero_point_change_to_the_top_eV": 0.0, "rev-vdW-DF2_prefactor_over_the_top_at_300_°C_per_s": "1.8e+13", "log10_rate_constant_per_s": {"rev-vdW-DF2": [7.8, 8.8, 9.5], "r²SCAN+rVV10": [8.0, 9.0, 9.6], "optB88-vdW": [8.4, 9.3, 9.9], "RPBE": [9.9, 10.5, 10.9], "range": [2.1, 1.7, 1.4], "range_without_RPBE": [0.6, 0.5, 0.4]}}, "backward": {"rev-vdW-DF2_zero_point_change_to_the_top_eV": -0.01, "rev-vdW-DF2_prefactor_over_the_top_at_300_°C_per_s": "1.3e+11", "log10_rate_constant_per_s": {"rev-vdW-DF2": [6.2, 7.1, 7.6], "r²SCAN+rVV10": [6.1, 7.0, 7.6], "optB88-vdW": [5.6, 6.5, 7.2], "RPBE": [2.2, 3.8, 4.8], "range": [4.0, 3.3, 2.8], "range_without_RPBE": [0.6, 0.6, 0.4]}}}, "in_rev-vdW-DF2": {"apart": {"Ru(Me-amd)(CO)2*": "Ru to 3 Ru; N to 1 Ru (×2); C to 1 Ru; C to 3 Ru", "Ru(Me-amd)(CO)*": "Ru to 3 Ru; N to 1 Ru (×2); C to 1 Ru", "CO*": "C to 1 Ru"}, "along_the_path": {"before": {"eV_against_the_top_on_the_structures_mesh": -0.12, "parting_Ru1–O18_Å": 2.24, "bonded": "Ru to 3 Ru; N to 1 Ru (×2); C to 1 Ru (×2)"}, "top": {"eV_against_the_top_on_the_structures_mesh": 0.0, "parting_Ru1–O18_Å": 2.88, "bonded": "Ru to 3 Ru; N to 1 Ru (×2); C to 1 Ru (×2)"}, "after": {"eV_against_the_top_on_the_structures_mesh": -0.05, "parting_Ru1–O18_Å": 3.54, "bonded": "Ru to 3 Ru; N to 1 Ru (×2); C to 1 Ru (×2)"}}, "at_the_top": {"bonds_to_the_slab_Å": {"Ru1–Ru(s)": [2.51, 2.76, 2.77], "N6–Ru(s)": [2.08], "C7–Ru(s)": [2.18], "N12–Ru(s)": [2.1], "C17–Ru(s)": [1.86]}, "own_bonds_Å": {"Ru1–N6": 2.04, "C2–N6": 1.46, "N6–C7": 1.49, "C7–C8": 1.51, "Ru1–N12": 2.06, "C7–N12": 1.48, "N12–C13": 1.46, "C17–O18": 1.18, "Ru1–C19": 1.89, "C19–O20": 1.16}, "bader_charge_e": -0.65, "bader_charges_e": {"Ru1": 0.65, "C2": 0.32, "N6": -0.93, "C7": 0.42, "C8": 0.02, "N12": -0.98, "C13": 0.32, "C17": 0.76, "O18": -1.14, "C19": 0.83, "O20": -1.12}, "work_function_eV": {"clean": 5.29, "with_it": 4.66}, "d_band_centre_of_the_bonded_atoms_when_clean_eV": -1.46, "largest_move_of_a_slab_atom_Å": 0.18, "wavenumbers_cm-1": "82i 44 66 74 84 98 110 141 163 174 190 261 270 282 286 333 339 348 357 365 389 416 448 456 476 510 528 551 599 719 802 1002 1009 1065 1070 1076 1108 1120 1128 1186 1344 1379 1383 1398 1405 1409 1422 1434 1437 1814 1915 2834 2873 2895 2948 2960 3007 3017 3023 3037", "structure_Å": "Ru1 0.00 0.00 2.13; C2 -2.77 -1.07 3.01; H3 -2.42 -2.10 2.88; H4 -2.63 -0.77 4.06; H5 -3.85 -1.04 2.77; N6 -2.03 -0.20 2.11; C7 -2.34 1.26 2.09; C8 -3.26 1.75 3.18; H9 -4.24 1.27 3.11; H10 -3.42 2.83 3.08; H11 -2.84 1.55 4.19; N12 -0.97 1.81 2.05; C13 -0.68 2.96 2.91; H14 0.36 3.27 2.76; H15 -1.33 3.82 2.64; H16 -0.84 2.72 3.97; C17 2.37 1.50 2.03; O18 2.30 1.36 3.20; C19 0.57 -1.69 2.76; O20 0.86 -2.65 3.35; Ru(s) -1.75 -0.70 0.11; Ru(s) 1.08 -0.76 0.00; Ru(s) -0.40 1.77 0.04; Ru(s) -3.08 1.66 0.08; Ru(s) 2.38 1.66 0.18"}}, "notes": ["Whatever has over nine atoms other than H is in a wider cell than the rest. Each energy is taken against its own cell's clean slab."], "notes_on_the_results": {"doubts": ["Ru(Me-amd)(CO)2* has a ligand that touches its Ru only by another atom than the usual C, which is 2.67 Å away."]}, "run_times": ["a search for a fragment's poses with the learned potential PET-MAD (120 atoms): 604 s on 16 vCPUs (AMD EPYC).", "a search for a step's saddles with the learned potential PET-MAD (120 atoms): 1,602 s on 16 vCPUs (AMD EPYC).", "rev-vdW-DF2 search for a saddle and its ends in our DFT code, with the learned potential PET-MAD choosing the steps (120 atoms): 2,145 s on 16 vCPUs (AMD EPYC).", "rev-vdW-DF2 relaxation of a slab in our DFT code (100 atoms): 82 s on 16 vCPUs (AMD EPYC).", "rev-vdW-DF2 single point on a slab in our DFT code, with a search for lower electronic states, 3 runs (100 to 120 atoms): 47 to 1,234 s each on 16 vCPUs (AMD EPYC).", "r²SCAN+rVV10 single point on a slab in our DFT code, with a search for lower electronic states, 2 runs (100 to 120 atoms): 266 to 379 s each on 16 vCPUs (AMD EPYC).", "optB88-vdW single point on a slab in our DFT code, with a search for lower electronic states, 2 runs (100 to 120 atoms): 78 to 133 s each on 16 vCPUs (AMD EPYC).", "RPBE single point on a slab in our DFT code, with a search for lower electronic states, 2 runs (100 to 120 atoms): 54 to 111 s each on 16 vCPUs (AMD EPYC).", "searches for saddles and their ends with a learned potential, and not DFT (120 atoms): 46 s on one shared H100.", "rev-vdW-DF2 force constants of an adsorbate by finite differences in our DFT code, 4 runs (120 atoms): 1,256 to 1,758 s each on 16 vCPUs (AMD EPYC)."]}